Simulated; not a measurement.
{"formula": "Cr", "space_group": "Im-3m", "property": "dilute substitutional solute", "of": {"solute": "Se"}, "method": {"name": "r²SCAN supercell, relaxed in a fixed cell and corrected for its strain", "program": "dft", "known_error": "In pure non-magnetic metals, plain r²SCAN missed 22 measured heats of solution by 0.13 eV on average and up to 0.5, 32 changes of volume by 0.6 Å³ and up to 3.8, with transition metals' the worst, and 18 bindings with a vacancy by 0.07 eV and up to 0.2, and all three heats at saturation were 0.3 to 0.7 eV too high; no magnet was checked in this functional."}, "notes": ["One atom of Se took the place of one of Cr in an antiferromagnetic supercell of 64 atoms that repeats every 10.3 Å, and the atoms were relaxed in the fixed cell.", "No site between the atoms was calculated. Each relaxation kept its starting symmetry, so a lower form with less would have been missed. Zero-point motion and the entropy of vibrations are left out.", "The remaining notes are on the crystal's structure and ground state.", "r²SCAN can give a metal moments that are too large, or that the real one lacks, and can choose the wrong order.", "r²SCAN's large moments on Cr made several metals' volumes over 5% too large in our tests."], "caution": "The crystal's structure or ground state is in some doubt; see the notes after the results.", "structure": {"cell": {"a": 2.961}, "sites": [["Cr", "2a", 0, 0, 0]], "relaxed_in": "r²SCAN", "starting_structure": "a measured one from the Crystallography Open Database"}, "values": {"replaces": "Cr", "heat_of_solution_from_its_element_eV": 1.57, "heat_of_solution_at_saturation_eV": 3.01, "change_of_volume_Å3_per_solute_atom": 1.5, "solute_moment_μB": 0.1}, "ground_state": {"method": "r²SCAN", "program": "dft", "energy_above_hull_meV_per_atom": 0, "magnetic_order": "antiferromagnetic"}, "notes_on_the_results": {"notes": ["Its heat of solution is 1.57 eV, counted from trigonal Se (space group P3_121). At saturation the heat is 3.01 eV, with a chemical potential, counted from the element at 0 K, of −1.45 eV for Se, in equilibrium with solid Cr₃Se₄ from the Materials Project. The higher that is, the less dissolves.", "Relaxing moves the nearest atoms: 14 Cr by 0.03 Å outwards on average. By the cell's stress and the host's bulk modulus, each atom of Se would swell the crystal by 1.5 Å³, or 12% of a mean atom's volume. The Se has a moment of 0.10 μB. A real solute's may fluctuate or be screened, which this calculation can't show, and its size and heat depend on it.", "The remaining notes are on the crystal's structure and ground state.", "Its volume ends 8% larger than in the measured structure from which it began, which is beyond the usual error.", "Learned potentials relaxed some other structures of this formula and put them higher, and DFT didn't calculate them, so one may still be lower."]}, "run_times": {"this_property": ["Choice of a supercell: 4 s on 16 vCPUs (AMD EPYC).", "r²SCAN single point, 3 runs (2 atoms, 6,912 k-points, spin-polarised): 6 to 7 s each on 4 vCPUs (AMD EPYC), summing to 19 s.", "r²SCAN single point (64 atoms, 6×6×6 k-mesh, spin-polarised): 2.0 min on 16 vCPUs (Intel Xeon).", "r²SCAN relaxation in a fixed cell, 2 runs (64 atoms, 3×3×3 k-mesh, spin-polarised): 35 s (4 steps) and 52 s (5 steps) on 16 vCPUs (AMD EPYC).", "Together these used 58 vCPU-minutes.", "Its runs, timed or not, include those on the perfect crystal, but not any shared ones behind its elements' energies and its competing phases."]}}